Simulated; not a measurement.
{"material": "amorphous SiO₂/largely crystalline HfO₂ with an oxide layer of 75% Zr and 25% Nb", "family": "dipole layers between amorphous silica and largely crystalline hafnia", "design": {"dopant": "Nb", "codopant": "Zr", "share": 75}, "added_cations_1e14_per_cm2": {"Nb": 1.81, "Zr": 5.44}, "method": "Learned potentials made this structure. NEP89 quenched the two films, and PET-MAD relaxed them, and then, with every mass set to 25 u, melted the middle of the stack at 5000 K, held it at 3200 K for 4.5 ps, cooled it to 1400 K in 9 ps and then to 100 K, and relaxed it. r²SCAN at 500 eV (PAW, Γ point, dipole correction) then relaxed it for up to 12 steps, towards 0.12 eV/Å. Atoms tagged 0 stayed where the potentials put them, and those tagged 2 moved as one body. The undoped stacks' and crystalline oxides' values were calculated beforehand in the DFT code, with the same PAW files. A threshold shift is the vacuum step of a blank, which is the same stack with a layer of HfO₂, less this stack's.", "check_against_measurements": "This method missed its check: for six elements, differences between mean shifts were 0.32 V off, where 0.25 was allowed and predicting no change gives 0.44. That supports a large change's direction, and not its size. The other quantities are unchecked. No measured shift was compared for Nb. No measured shift was compared for Zr.", "limits": "There is no silicon channel, gate metal or fixed charge, and the layer was put at the interface by hand. The potentials have no explicit long-range electrostatics. PET-MAD's energies favour large dipoles more than r²SCAN's do, so it probably exaggerates differences between layers. The slab's free faces can set its gap. The melt's height is fixed by an assumed volume for each oxide, which the added thickness mostly repeats.", "note": "This is one small glass. Its step scatters from glass to glass by 0.6 to 1.2 V, depending on the layer, so only the mean of many is a prediction. A state's shares are as the DFT code divides it among the atoms, and another division would give other shares.", "zero_of_the_shifts": "The blank only adds HfO₂ to HfO₂, which should shift nothing, yet its vacuum step lies 0.26 ± 0.05 V from that of the stack with no layer, for an unknown cause. So the zero of these shifts is unsure by about that much, and those from the blank were mostly more negative than the measured ones. This layer's mean shift is negative from the blank and positive from the stack with no layer, so the calculation doesn't show which way it moves a threshold.", "threshold_shift_of_all_cells_V": {"mean": -0.087, "standard_error": 0.065, "cells": 128, "mean_from_the_stack_with_no_layer": 0.178}, "r2SCAN": {"vacuum_step_hafnia_less_silica_eV": -1.438, "slab_gap_eV": 3.7, "highest_filled_state_shares": {"O": 0.95, "Si": 0.0, "Hf": 0.05, "Zr": 0.0, "Nb": 0.0}, "lowest_empty_state_shares": {"O": 0.31, "Si": 0.0, "Hf": 0.09, "Zr": 0.0, "Nb": 0.6}, "threshold_shift_V": -0.202, "largest_force_left_eV_per_angstrom": 0.044, "dopants": {"Nb": {"effective_coordination_number": 4.56, "oxygen_bond_angstrom": 1.905, "share_of_its_oxygens_on_Si": 0.1, "share_of_its_oxygens_on_Hf": 0.6}, "Zr": {"effective_coordination_number": 5.21, "oxygen_bond_angstrom": 2.076, "share_of_its_oxygens_on_Si": 0.42, "share_of_its_oxygens_on_Hf": 0.38}}, "Si_O_Si_bridges": 43, "oxygens_on_one_Si": 10, "O_O_bonds": 0}, "HSE06_on_that_structure": {"vacuum_step_hafnia_less_silica_eV": -1.56, "slab_gap_eV": 4.851}, "structure_from_the_learned_potentials": {"cell_angstrom": [10.5, 10.5, 29.0], "elements": "O O Si O Si O Si O O O O Si O Si O O Si O O O O O O Si O O O O Si O O O Si Si Si O O Si O O Si O Si O O Si Si O O Si O Si Si O Si Si O O O O O O O O O O O Si O O Si Si O O Hf Hf O O O Hf Hf O O O O Hf Hf O Hf O Hf Hf O O O O O O O Hf Hf O O O O O O O O O Hf Hf O O O Hf Hf O O Hf O Hf O O O O Hf O Hf Hf O Hf Hf O O O O O Hf O Hf O O O Zr Zr Zr O O O O O Zr Zr O O Zr O O O O O O O Nb O O O Nb", "tags": "0000110011101101010100000011000010000101101100111010111101000110010010101112212211121221222121112122111121111221121212222122211122211222121212211111111111111111111111111", "positions_angstrom": [[2.664, 7.051, 7.316], [5.564, 3.476, 7.787], [6.219, 0.589, 6.817], [2.446, 10.055, 8.727], [4.25, 7.14, 13.622], [4.386, 1.427, 11.459], [6.163, 3.412, 6.287], [1.375, 8.033, 5.283], [6.365, 0.156, 12.528], [6.582, 7.002, 9.949], [0.117, 7.329, 12.115], [8.824, 4.387, 7.105], [4.805, 6.956, 12.091], [5.476, 2.674, 11.131], [7.292, 1.156, 7.929], [1.976, 3.579, 12.262], [5.41, 6.345, 5.793], [4.011, 7.167, 9.626], [6.736, 7.254, 5.484], [0.153, 9.97, 10.031], [0.376, 8.959, 7.535], [8.032, 5.595, 7.785], [9.531, 3.603, 8.345], [0.558, 3.048, 8.367], [3.46, 4.846, 8.366], [6.916, 9.828, 6.083], [5.965, 3.417, 12.426], [6.651, 2.047, 10.255], [0.179, 8.973, 5.936], [4.008, 6.889, 5.099], [3.392, 2.081, 8.388], [5.607, 4.732, 5.47], [0.828, 3.923, 11.182], [7.649, 8.38, 6.275], [3.836, 6.4, 8.243], [9.908, 4.815, 5.964], [5.872, 1.86, 5.82], [10.142, 0.574, 11.073], [5.21, 6.528, 7.392], [1.228, 7.752, 9.685], [7.601, 9.81, 11.793], [7.77, 8.082, 7.885], [5.195, 7.576, 10.643], [9.212, 6.864, 9.827], [9.162, 8.438, 5.637], [3.307, 0.58, 7.765], [7.876, 6.837, 8.906], [9.171, 1.483, 10.082], [9.869, 3.704, 11.939], [0.934, 4.253, 5.859], [3.595, 10.281, 12.984], [4.21, 3.451, 8.651], [7.689, 1.066, 9.521], [2.702, 7.597, 13.866], [1.081, 9.19, 8.969], [4.847, 10.396, 11.969], [0.987, 2.714, 5.237], [4.579, 3.623, 10.21], [1.383, 4.032, 7.388], [1.86, 5.415, 5.226], [4.829, 0.07, 7.513], [1.067, 2.952, 9.883], [7.498, 10.06, 10.18], [2.594, 0.757, 6.31], [7.766, 3.491, 6.305], [9.066, 10.462, 12.23], [0.278, 0.039, 5.43], [2.464, 6.873, 5.696], [4.989, 9.208, 10.874], [0.528, 1.597, 7.619], [0.18, 6.875, 10.576], [1.073, 1.298, 6.089], [7.756, 4.218, 14.245], [10.241, 1.819, 18.283], [9.066, 4.898, 19.733], [2.453, 8.681, 23.48], [0.983, 8.684, 22.086], [2.162, 3.029, 17.01], [8.953, 8.692, 21.879], [2.455, 1.679, 23.479], [0.936, 10.403, 18.059], [10.109, 10.445, 20.151], [9.056, 7.383, 17.851], [1.307, 10.432, 23.901], [5.977, 8.824, 17.775], [2.454, 5.177, 23.477], [10.371, 3.43, 22.364], [5.045, 3.437, 20.098], [7.708, 5.183, 23.464], [3.752, 6.93, 23.85], [5.117, 6.932, 22.374], [3.823, 1.741, 19.799], [3.751, 10.43, 23.855], [7.87, 4.859, 17.999], [0.627, 8.602, 18.782], [4.843, 7.09, 20.276], [8.954, 1.682, 21.882], [4.007, 2.873, 14.162], [0.986, 5.18, 22.081], [5.115, 10.431, 22.377], [3.892, 5.395, 19.65], [4.922, 0.015, 20.226], [2.41, 9.845, 16.863], [2.457, 6.233, 18.68], [3.7, 8.685, 21.894], [2.332, 1.154, 14.82], [10.054, 6.716, 20.239], [5.387, 5.349, 18.258], [7.658, 10.04, 19.613], [6.229, 8.683, 22.081], [5.118, 3.43, 22.374], [0.71, 6.788, 17.882], [10.267, 3.382, 20.27], [6.231, 1.68, 22.087], [2.574, 3.615, 19.708], [10.372, 6.932, 22.363], [9.195, 8.534, 19.691], [9.004, 6.935, 23.832], [6.561, 10.429, 23.899], [7.706, 8.683, 23.466], [8.957, 5.184, 21.879], [7.151, 6.687, 17.659], [1.307, 3.432, 23.901], [9.002, 10.434, 23.842], [3.703, 1.678, 21.893], [7.717, 3.26, 19.881], [6.299, 3.447, 18.329], [10.449, 5.27, 14.299], [7.709, 1.68, 23.47], [10.369, 10.434, 22.367], [3.751, 3.427, 23.85], [6.278, 0.191, 16.999], [8.694, 1.437, 19.633], [6.231, 5.183, 22.08], [6.562, 3.435, 23.895], [1.31, 6.929, 23.895], [7.395, 7.372, 19.701], [9.002, 3.433, 23.835], [5.921, 8.776, 19.788], [3.703, 5.178, 21.894], [3.768, 2.164, 16.044], [0.985, 1.683, 22.085], [6.563, 6.933, 23.894], [4.709, 0.37, 15.772], [2.987, 9.596, 14.968], [0.496, 7.386, 14.108], [5.686, 4.098, 14.293], [7.048, 6.864, 15.715], [7.471, 10.158, 15.468], [5.571, 3.327, 16.204], [0.086, 4.798, 18.222], [0.834, 5.391, 10.541], [7.157, 8.374, 14.489], [2.581, 1.77, 12.913], [2.074, 1.231, 19.094], [1.044, 7.11, 16.048], [9.78, 10.445, 14.796], [9.802, 2.058, 14.468], [10.035, 10.343, 16.663], [7.41, 8.358, 12.44], [9.225, 8.412, 14.49], [1.004, 9.478, 14.323], [0.873, 1.104, 11.968], [7.388, 1.62, 17.928], [1.12, 3.17, 18.55], [4.774, 1.77, 18.002], [4.676, 5.761, 14.33], [5.0, 8.408, 14.375], [9.483, 3.797, 13.806]]}, "structure_after_r2SCAN": {"cell_angstrom": [10.5, 10.5, 29.0], "elements": "O O Si O Si O Si O O O O Si O Si O O Si O O O O O O Si O O O O Si O O O Si Si Si O O Si O O Si O Si O O Si Si O O Si O Si Si O Si Si O O O O O O O O O O O Si O O Si Si O O Hf Hf O O O Hf Hf O O O O Hf Hf O Hf O Hf Hf O O O O O O O Hf Hf O O O O O O O O O Hf Hf O O O Hf Hf O O Hf O Hf O O O O Hf O Hf Hf O Hf Hf O O O O O Hf O Hf O O O Zr Zr Zr O O O O O Zr Zr O O Zr O O O O O O O Nb O O O Nb", "tags": "0000110011101101010100000011000010000101101100111010111101000110010010101112212211121221222121112122111121111221121212222122211122211222121212211111111111111111111111111", "positions_angstrom": [[2.664, 7.051, 7.316], [5.564, 3.476, 7.787], [6.219, 0.589, 6.817], [2.446, 10.055, 8.727], [4.32, 6.967, 13.53], [4.5, 1.365, 11.381], [6.163, 3.412, 6.287], [1.375, 8.033, 5.283], [6.441, 0.077, 12.491], [6.636, 6.93, 9.914], [0.172, 7.259, 12.037], [8.824, 4.387, 7.105], [4.948, 6.822, 12.032], [5.553, 2.648, 11.074], [7.292, 1.156, 7.929], [1.996, 3.508, 12.262], [5.41, 6.345, 5.793], [4.035, 7.14, 9.632], [6.736, 7.254, 5.484], [0.158, 9.842, 10.033], [0.376, 8.959, 7.535], [8.032, 5.595, 7.785], [9.531, 3.603, 8.345], [0.558, 3.048, 8.367], [3.46, 4.846, 8.366], [6.916, 9.828, 6.083], [6.084, 3.411, 12.34], [6.754, 2.051, 10.226], [0.179, 8.973, 5.936], [4.008, 6.889, 5.099], [3.392, 2.081, 8.388], [5.607, 4.732, 5.47], [0.856, 3.844, 11.166], [7.649, 8.38, 6.275], [3.836, 6.4, 8.243], [9.908, 4.815, 5.964], [5.872, 1.86, 5.82], [10.2, 0.5, 11.033], [5.21, 6.528, 7.392], [1.293, 7.675, 9.619], [7.67, 9.752, 11.735], [7.77, 8.082, 7.885], [5.267, 7.506, 10.602], [9.27, 6.839, 9.771], [9.162, 8.438, 5.637], [3.307, 0.58, 7.765], [7.918, 6.825, 8.882], [9.253, 1.421, 10.035], [9.9, 3.565, 11.895], [0.934, 4.253, 5.859], [3.67, 10.18, 12.861], [4.21, 3.451, 8.651], [7.756, 1.043, 9.49], [2.783, 7.462, 13.679], [1.116, 9.135, 8.952], [4.94, 10.331, 11.893], [0.987, 2.714, 5.237], [4.606, 3.595, 10.203], [1.383, 4.032, 7.388], [1.86, 5.415, 5.226], [4.829, 0.07, 7.513], [1.109, 2.896, 9.86], [7.553, 10.037, 10.136], [2.594, 0.757, 6.31], [7.766, 3.491, 6.305], [9.125, 10.401, 12.201], [0.278, 0.039, 5.43], [2.464, 6.873, 5.696], [5.09, 9.136, 10.818], [0.528, 1.597, 7.619], [0.235, 6.806, 10.506], [1.073, 1.298, 6.089], [7.889, 3.963, 14.214], [10.414, 1.562, 18.038], [9.23, 4.607, 19.472], [2.612, 8.365, 23.217], [1.142, 8.368, 21.823], [2.358, 2.835, 16.818], [9.112, 8.376, 21.616], [2.614, 1.363, 23.216], [1.066, 10.121, 17.886], [10.262, 10.15, 19.881], [9.208, 7.077, 17.591], [1.466, 10.116, 23.637], [6.117, 8.509, 17.522], [2.613, 4.861, 23.214], [10.53, 3.114, 22.101], [5.219, 3.128, 19.851], [7.867, 4.867, 23.201], [3.911, 6.614, 23.586], [5.276, 6.616, 22.111], [3.98, 1.44, 19.557], [3.91, 10.114, 23.592], [8.038, 4.558, 17.748], [0.795, 8.298, 18.585], [5.01, 6.772, 20.022], [9.113, 1.366, 21.619], [4.151, 2.719, 14.013], [1.145, 4.864, 21.818], [5.274, 10.115, 22.113], [4.073, 5.078, 19.408], [5.077, -0.298, 19.956], [2.564, 9.627, 16.704], [2.645, 5.904, 18.435], [3.858, 8.369, 21.63], [2.444, 0.998, 14.692], [10.222, 6.409, 19.974], [5.564, 5.058, 18.02], [7.804, 9.732, 19.338], [6.388, 8.367, 21.817], [5.277, 3.114, 22.11], [0.9, 6.499, 17.695], [10.433, 3.09, 20.023], [6.39, 1.364, 21.824], [2.75, 3.313, 19.512], [10.532, 6.616, 22.099], [9.34, 8.226, 19.418], [9.163, 6.619, 23.569], [6.72, 10.113, 23.635], [7.865, 8.367, 23.202], [9.116, 4.868, 21.616], [7.305, 6.38, 17.408], [1.466, 3.116, 23.637], [9.162, 10.118, 23.579], [3.862, 1.362, 21.63], [7.896, 2.966, 19.645], [6.479, 3.16, 18.104], [10.539, 5.107, 14.238], [7.868, 1.364, 23.206], [10.528, 10.118, 22.104], [3.91, 3.111, 23.586], [6.378, -0.082, 16.824], [8.86, 1.149, 19.369], [6.39, 4.867, 21.816], [6.721, 3.119, 23.632], [1.469, 6.613, 23.632], [7.55, 7.057, 19.446], [9.161, 3.117, 23.572], [6.066, 8.458, 19.533], [3.862, 4.862, 21.63], [3.927, 1.935, 15.853], [1.144, 1.367, 21.821], [6.722, 6.617, 23.63], [4.836, 0.133, 15.569], [3.103, 9.402, 14.803], [0.597, 7.2, 14.004], [5.807, 3.995, 14.214], [7.129, 6.52, 15.452], [7.571, 9.926, 15.295], [5.738, 3.075, 16.039], [0.242, 4.514, 17.982], [0.847, 5.306, 10.506], [7.272, 8.134, 14.341], [2.665, 1.68, 12.825], [2.214, 0.964, 18.892], [1.274, 6.932, 15.899], [9.868, 10.248, 14.694], [9.971, 1.856, 14.425], [10.101, 10.023, 16.561], [7.5, 8.271, 12.314], [9.317, 8.19, 14.389], [1.088, 9.308, 14.21], [0.954, 1.019, 11.889], [7.548, 1.335, 17.699], [1.297, 2.902, 18.34], [4.942, 1.472, 17.775], [4.656, 5.58, 14.255], [5.08, 8.222, 14.293], [9.611, 3.597, 13.777]]}, "run_times": ["melt and quench of 2 cells with the learned potential PET-MAD, 64 runs (169 atoms): 2,537 to 5,374 s each on 4 vCPUs (AMD EPYC, Intel Xeon).", "r²SCAN relaxation, 128 runs (169 atoms): 93 to 1,081 s each on 16 vCPUs (AMD EPYC, Intel Xeon).", "HSE06 single point, 4 runs (169 atoms): 486 to 819 s each on 16 vCPUs (AMD EPYC, Intel Xeon)."]}